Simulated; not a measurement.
{"formula": "Sr2Cu2PuS5", "space_group": "C2/m", "property": "electric field gradients and quadrupole couplings", "method": {"name": "r²SCAN", "program": "dft", "known_error": "In our tests on 74 crystals, none a known magnet or with a U, 83 quadrupole couplings lay typically 10% from the measured ones, but small ones can be far off, and in four salts with nearly degenerate d orbitals Fe's Mössbauer splittings were mostly 1.6 to 3 times too large."}, "notes": ["The gradients are for atoms at rest. Vzz is the tensor's principal value of largest size. A coupling is the size of eQVzz/h, for the isotope's tabulated quadrupole moment Q (Stone, IAEA, INDC(NDS)-0833, 2021). A site's number counts its element's sites in the structure's order.", "Spin–orbit coupling is left out, which can move the gradients at and beside Pu. In our tests it moved some heavy elements' by next to nothing, and Bi's in Bi₂Se₃ by over half.", "The gradients are those of the magnetic state, whose order, uneven filling of the orbitals or slight distortion can give a site a gradient or an asymmetry that the structure's symmetry forbids. Where it makes a site's atoms differ, the largest is given. An NQR line leaves out the hyperfine field of that order, which would split it.", "The remaining notes are on the crystal's structure and ground state.", "A partly filled 5f shell has several states in r²SCAN, and a calculation can end in one that is up to 0.1 eV per atom above the lowest, with another gap and another ranking of the magnetic orders.", "r²SCAN puts the filled 5f levels of plutonium too high and the empty ones too low, so the real gap may be much wider than r²SCAN's.", "The ground state's two gaps alone don't show whether spin–orbit coupling has inverted the bands.", "r²SCAN can choose the wrong magnetic order, or give one to a crystal that really has none."], "caution": "The crystal's structure or ground state is in some doubt; see the notes after the results.", "structure": {"cell": {"a": 13.027, "b": 3.99, "c": 9.303, "beta": 116.27}, "sites": [["Sr", "4i", 0.1717, 0, 0.7009], ["Cu", "4i", 0.4399, 0, 0.6987], ["Pu", "2a", 0, 0, 0], ["S", "2d", 0, 0.5, 0.5], ["S", "4i", 0.1554, 0, 0.3082], ["S", "4i", 0.3854, 0, 0.0698]], "relaxed_in": "r²SCAN", "starting_structure": "a guess, made by putting other elements into another crystal's structure, and relaxing or resizing it with learned potentials"}, "values": {"sites": {"Sr": {"Vzz_1e21_V_per_m2": 4.11, "asymmetry": 0.06, "isotope": "87Sr", "quadrupole_coupling_size_MHz": 30.3, "highest_NQR_line_MHz": 5.05}, "Cu": {"Vzz_1e21_V_per_m2": 2.87, "asymmetry": 0.45, "Vzz_axis": "towards a neighbouring S", "isotope": "63Cu", "quadrupole_coupling_size_MHz": 15.2, "highest_NQR_line_MHz": 7.88}, "Pu": {"Vzz_1e21_V_per_m2": null}, "S1": {"Vzz_1e21_V_per_m2": 7.24, "asymmetry": 0.18, "isotope": "33S", "quadrupole_coupling_size_MHz": 12.2, "highest_NQR_line_MHz": 6.11}, "S2": {"Vzz_1e21_V_per_m2": 5.41, "asymmetry": 0.4, "isotope": "33S", "quadrupole_coupling_size_MHz": 9.08, "highest_NQR_line_MHz": 4.66}, "S3": {"Vzz_1e21_V_per_m2": 3.15, "asymmetry": 0.44, "isotope": "33S", "quadrupole_coupling_size_MHz": 5.29, "highest_NQR_line_MHz": 2.73}}}, "ground_state": {"method": "r²SCAN", "program": "dft", "energy_above_hull_meV_per_atom": 0, "magnetic_order": "ferromagnetic", "kind_of_order_is_decided_in_this_method": false}, "notes_on_the_results": {"notes": ["In 10²¹ V/m², Vzz comes out as +15.4 (asymmetry 0.24) at Pu. That isn't given as a value, since the f shell may be partly filled, and this calculation can't be relied on for which of its orbitals are filled.", "By Löwdin's projections, Cu's d orbitals hold 9.73 electrons, and dxy + dx²−y² − (dxz + dyz)/2 − dz² is +0.03, with z along the axis of Vzz. These counts move charge from anions to cations, so they compare only between sites with like neighbours, and to about 0.03 electron. A positive imbalance makes Vzz more positive, but uneven p orbitals, which aren't counted, often outweigh it.", "The remaining notes are on the crystal's structure and ground state.", "The ground state's moments on plutonium are the spins alone, without the orbital moments that spin–orbit coupling brings. The real moments on plutonium, and their order, may be quite different, or they may vanish.", "The magnetic order is undecided, since the lowest states are too close to rank with confidence.", "The magnetic order is in doubt, since the runs that ranked the orders may have filled the orbitals differently."]}, "run_times": {"this_property": ["r²SCAN single point with electric field gradients, 2 runs (10 atoms, spin-polarised): 79 s (972 k-points) and 8.1 min (2,100 k-points) on 16 vCPUs.", "r²SCAN single point (10 atoms, 432 k-points, spin-polarised): 33 s on 16 vCPUs (AMD EPYC).", "Together these used 2.6 vCPU-hours."]}}